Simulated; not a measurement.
{"material": "amorphous Sb₅₇S₄₃", "family": "infrared chalcogenide glasses", "design": {"base": "Sb", "second": "S", "second_percent": 43, "third": null, "third_percent": 0, "fourth": null, "fourth_percent": 0}, "nominal_atomic_percent": {"S": 43.0, "Sb": 57.0}, "method": "One cell of this glass, which learned potentials quenched from the melt and DFT then relaxed. One cell's values scatter about the glass's. The melts were cooled under a load, which was chosen to bring six trial glasses near their measured densities. So fast a quench leaves more disorder than a real glass has, and the composition may really crystallise or unmix. VASP then calculated the cells in r²SCAN+rVV10 at one k-point, without spin. A cell counts as relaxed if no force is over 0.15 eV/Å. A learned potential proposes how the ions follow a strain or a field, and directions in which it slides are pinned. That can leave one cell's modulus a fifth too high. The moduli are Voigt's averages, an upper bound. Neighbours are counted within 0.4 Å of the sum of their covalent radii but not across four-membered rings, and their means are over the atoms. The mean bond length averages each kind of bond's median. The formation energy is from the elements' crystals and molecules, whose runs had their own cutoff and k-meshes, with no correction. The electrons' responses are plain r²SCAN's. The spectrum is of independent electrons on a finer mesh, with the empty bands raised by HSE06's shift. Tauc's line is fitted where α is 100,000 to 400,000 per cm. The index is at 1550 nm, from that spectrum alone. The index leaves out the defects' absorption, below the Tauc gap or under 0.25 eV in r²SCAN. A nearly gapless cell's index can be a fifth from the others'.", "check_against_measurements": {"summary": "Against measurements on chalcogenide films and glasses, this method's mean error, and its root-mean-square error in a change, were: density 3% low and 4% (32 cases, and 1 with no value); Young's modulus 14% low and 20% (32 cases); index 7% high and 11% (18 cases); dielectric constant κ 4% high and 24% (8 cases, and 2 with no value); Tauc gap 22% low and 29% (27 cases). Over amorphous materials of all sorts, they were 1% high and 2% for 50 bond lengths, and 1% high and 13% for 53 coordination numbers. Between like materials the Tauc gap did no better than predicting no change. There were too few cases to judge dielectric constant κ. No formation energy or thermal conductivity was compared.", "properties": {"density": {"bar": "met", "least_change_taken_as_resolved": "10%"}, "Young's modulus": {"bar": "missed, with an error in a change of 20%, against a bar of 13% and 44% for predicting no change", "least_change_taken_as_resolved": "22%"}, "refractive index": {"bar": "missed, with an error in a change of 11%, against a bar of 3.5% and 22% for predicting no change", "least_change_taken_as_resolved": "13%"}, "mean bond length": {"bar": "missed, with an error in a change of 2.7% among films, against a bar of 2% and 22% for predicting no change", "least_change_taken_as_resolved": "4%"}, "mean coordination number": {"bar": "missed, with an error in a change of 13% (15% among films), against a bar of 10% and 69% for predicting no change", "least_change_taken_as_resolved": "17%"}}, "failed": {"Tauc gap, between like materials": "an error in a change of 29%, against a bar of 9% and 24% for predicting no change"}}, "atoms_in_the_cell": {"S": 42, "Sb": 56}, "density_g_per_cm3": 4.814, "youngs_modulus_gpa": 22.129, "mean_coordination": 2.633, "mean_bond_length_angstrom": 2.648, "formation_energy_ev_per_atom": -0.088, "bulk_modulus_gpa": 18.493, "shear_modulus_gpa": 8.507, "failures": [], "structure_from_the_learned_potential": {"cubic_cell_side_angstrom": 14.046, "positions_angstrom": {"S": [[3.34, 9.66, 6.81], [8.292, 6.84, 3.873], [6.52, 13.645, 1.812], [2.7, 1.036, 5.947], [13.46, 7.707, 0.875], [0.788, 13.045, 2.931], [6.873, 2.217, 11.114], [6.259, 3.078, 2.105], [9.214, 0.63, 5.921], [0.755, 7.112, 9.195], [0.694, 3.862, 10.347], [7.276, 4.738, 6.271], [12.122, 10.893, 2.528], [6.146, 11.982, 7.197], [13.896, 10.657, 7.974], [11.472, 2.512, 9.46], [0.517, 0.385, 8.931], [4.264, 12.275, 4.272], [9.032, 11.192, 11.747], [0.479, 13.941, 13.466], [6.787, 8.336, 7.533], [0.267, 3.429, 6.8], [3.15, 1.187, 0.92], [8.654, 10.104, 5.419], [11.799, 13.224, 10.846], [4.273, 4.114, 12.65], [2.505, 10.904, 12.588], [11.495, 7.823, 8.323], [12.812, 10.501, 12.986], [7.983, 4.576, 13.319], [11.371, 1.879, 13.176], [2.738, 3.556, 3.313], [13.063, 0.116, 5.904], [8.39, 13.59, 9.246], [9.699, 1.654, 2.531], [8.166, 7.896, 10.802], [8.697, 4.698, 9.291], [1.725, 9.913, 3.723], [3.451, 0.684, 11.567], [13.693, 2.784, 1.573], [5.01, 3.609, 8.943], [10.194, 12.954, 0.37]], "Sb": [[9.757, 6.826, 5.949], [5.429, 11.239, 10.639], [1.785, 2.504, 8.524], [7.311, 3.051, 8.034], [12.859, 5.395, 3.797], [13.002, 5.171, 9.125], [5.027, 4.535, 5.28], [10.419, 13.647, 7.804], [11.622, 9.508, 10.162], [9.96, 7.748, 2.304], [8.066, 11.124, 9.395], [7.826, 1.501, 0.95], [7.187, 10.098, 0.38], [9.774, 3.313, 11.082], [6.083, 12.541, 13.392], [10.791, 10.576, 0.464], [4.758, 5.739, 1.377], [10.732, 11.113, 6.277], [5.09, 1.809, 12.989], [2.652, 12.587, 6.176], [1.995, 7.559, 4.428], [1.926, 3.426, 0.983], [0.398, 12.058, 11.843], [6.323, 13.406, 5.184], [6.343, 4.633, 11.336], [12.596, 0.611, 0.912], [4.602, 9.684, 1.747], [4.432, 1.65, 3.003], [3.701, 5.296, 7.705], [6.263, 8.291, 12.359], [11.067, 5.203, 1.538], [0.036, 6.431, 12.875], [7.985, 11.689, 3.55], [0.445, 10.904, 1.722], [7.346, 6.611, 0.449], [0.185, 8.702, 11.081], [4.876, 7.141, 3.953], [1.334, 6.49, 1.872], [3.257, 7.799, 0.049], [0.561, 1.819, 4.95], [4.746, 13.915, 9.623], [11.603, 5.58, 11.646], [5.261, 7.318, 9.111], [10.923, 4.149, 5.595], [5.711, 9.848, 5.914], [9.135, 4.045, 3.334], [10.192, 8.017, 12.164], [11.903, 8.053, 4.436], [12.94, 1.385, 11.216], [3.454, 12.054, 0.494], [3.366, 9.499, 9.278], [2.223, 12.644, 9.155], [14.043, 12.027, 5.105], [9.623, 13.569, 12.007], [10.397, 13.251, 4.232], [13.645, 8.432, 7.224]]}}, "structure_relaxed_by_dft": {"cubic_cell_side_angstrom": 14.122, "positions_angstrom": {"S": [[3.543, 9.864, 6.758], [8.521, 6.939, 3.859], [6.505, 13.768, 1.743], [2.917, 1.302, 6.104], [13.346, 7.351, 0.727], [0.878, 12.701, 2.636], [6.854, 2.319, 10.917], [6.335, 3.144, 1.699], [9.563, 0.608, 6.166], [0.601, 7.357, 9.131], [0.098, 4.049, 10.229], [7.201, 5.064, 6.412], [12.082, 10.635, 3.009], [6.506, 12.081, 7.004], [13.398, 11.337, 8.622], [11.119, 2.208, 9.373], [0.385, 0.551, 8.928], [4.486, 12.596, 4.023], [9.04, 11.296, 11.976], [0.764, 0.113, 12.992], [6.945, 8.532, 7.604], [0.313, 3.654, 6.773], [3.39, 1.163, 0.873], [8.916, 9.958, 5.264], [11.847, 13.217, 11.04], [4.247, 4.078, 12.704], [2.527, 10.776, 12.729], [11.376, 8.304, 8.736], [12.708, 10.995, 13.669], [7.952, 4.578, 13.252], [11.516, 1.806, 13.302], [2.858, 3.654, 3.081], [13.446, 0.245, 5.727], [8.495, 13.664, 9.416], [9.377, 1.508, 3.051], [8.276, 8.143, 10.934], [8.65, 4.794, 9.371], [1.807, 9.776, 3.805], [3.579, 0.694, 11.607], [13.933, 2.054, 1.784], [4.893, 3.758, 8.907], [9.953, 13.122, 0.595]], "Sb": [[9.984, 6.807, 5.898], [5.44, 11.422, 10.564], [1.585, 2.745, 8.679], [7.224, 3.223, 8.043], [12.798, 4.575, 3.73], [12.807, 5.802, 8.888], [5.032, 4.663, 5.311], [10.665, 13.865, 8.235], [11.94, 9.726, 10.744], [10.407, 7.383, 2.241], [8.228, 11.171, 9.588], [8.071, 1.396, 1.012], [7.035, 10.09, 0.443], [9.62, 3.278, 11.117], [6.086, 12.583, 13.525], [10.699, 10.71, 0.895], [4.849, 5.837, 1.361], [10.579, 11.215, 6.592], [5.23, 1.829, 13.051], [3.096, 12.933, 6.096], [1.903, 7.411, 4.366], [1.807, 3.152, 0.872], [0.67, 12.078, 11.71], [6.66, 13.46, 4.987], [6.242, 4.721, 11.343], [12.949, 0.167, 0.477], [4.436, 9.808, 1.841], [4.664, 1.801, 2.94], [3.647, 5.511, 7.689], [6.301, 8.258, 12.459], [10.858, 4.621, 1.583], [13.941, 5.947, 12.815], [8.398, 11.663, 3.5], [0.167, 10.432, 1.82], [7.49, 6.623, 0.415], [0.371, 8.396, 11.325], [4.888, 7.224, 3.95], [1.345, 6.402, 1.691], [3.257, 7.866, 0.061], [0.825, 2.066, 4.938], [4.681, 14.056, 9.56], [11.436, 5.673, 11.454], [5.347, 7.479, 9.087], [10.796, 3.996, 5.755], [5.917, 9.93, 5.848], [8.861, 3.954, 3.611], [10.23, 8.058, 12.427], [12.41, 7.378, 4.344], [12.888, 1.394, 11.154], [3.389, 12.151, 0.455], [3.483, 9.682, 9.194], [2.035, 12.799, 9.165], [0.398, 12.244, 5.051], [9.702, 13.675, 12.238], [10.74, 13.258, 4.477], [12.913, 9.556, 7.118]]}}, "run_times": ["melt and quench on a learned NEP in LAMMPS, and an anneal on PET-MAD-S 1.6, 6 runs (98 to 102 atoms): 1,175 to 1,272 s each on 4 vCPUs (AMD EPYC).", "r²SCAN+rVV10 relaxation in VASP, 6 runs (98 to 102 atoms): 535 to 1,653 s each on 16 vCPUs (AMD EPYC, Intel Xeon).", "r²SCAN response to a field in VASP, with no result, 2 runs: 93 to 10,488 s each on 16 vCPUs (AMD EPYC).", "r²SCAN+rVV10 elastic constants in VASP, 6 runs (98 to 102 atoms): 758 to 1,712 s each on 16 vCPUs (AMD EPYC, Intel Xeon).", "HSE06 levels in VASP, 4 runs (98 to 102 atoms): 199 to 247 s each on 16 vCPUs (AMD EPYC, Intel Xeon).", "r²SCAN optical spectrum in VASP, 4 runs (98 to 102 atoms): 400 to 826 s each on 16 vCPUs (Intel Xeon).", "r²SCAN response to a field in VASP, 2 runs (102 atoms): 2,632 to 3,773 s each on 16 vCPUs (AMD EPYC).", "r²SCAN+rVV10 force constants in VASP, 2 runs (102 atoms): 522 to 708 s each on 16 vCPUs (AMD EPYC)."]}